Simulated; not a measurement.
{"formula": "Ca(OH)At", "space_group": "C2/m", "property": "effective masses", "method": {"name": "r²SCAN without spin–orbit coupling or phonons, as the bare bands' conductivity masses, averaged over each edge's carriers at 300 K", "program": "The DFT code and BoltzTraP2 26.3.1", "known_error": "Without spin–orbit coupling, masses in compounds of Tl, Pb, Bi, Po or At can be far off, and in our tests on two lead chalcogenides were about four times the measured ones or more."}, "notes": ["The layers lie in the bc plane.", "A carrier's mass is the harmonic mean over directions.", "The distance to the next band is the least at one k-point, among the states within 0.1 eV of the edge.", "Spin–orbit coupling on its heavy atoms can change the masses markedly.", "Coordinates of k are in the reciprocal axes of the conventional cell.", "The remaining notes are on the crystal's structure and ground state.", "Nearly all the compounds of At from which the hull is built are copies of like elements' compounds, so a missing competing phase is likelier than usual.", "Spin–orbit coupling, left out unless a result names it, is strong in At. In our r²SCAN tests it raised four astatides' formation energies by 0.2 eV per At atom, lowered KAtF₄'s by as much, and narrowed the astatides' gaps by up to 0.9 eV.", "The gap in r²SCAN is typically 20 to 30% too narrow, by our tests.", "With spin–orbit coupling a gap in r²SCAN is usually too narrow, so it needn't be nearer the real one than the gap without."], "values": {"electron_mass_mₑ": 0.27, "electron_masses_by_direction_mₑ": {"at 8° from c": 0.29, "across that direction": 0.26}, "electron_mass_within_layers_mₑ": 0.27, "electron_density_of_states_mass_mₑ": 0.26, "effective_density_of_conduction_states_at_300_K_per_cm3": 3.4e+18, "conduction_bottom_at": "Γ", "distance_to_the_next_conduction_band_eV": 1.59, "hole_mass_mₑ": 0.76, "hole_masses_by_direction_mₑ": {"along b": 0.29, "at 2° from the normal to the bc plane": 3.9, "at 2° from c": 5.6}, "hole_mass_within_layers_mₑ": 0.54, "hole_density_of_states_mass_mₑ": 1.6, "effective_density_of_valence_states_at_300_K_per_cm3": 5.3e+19, "valence_top_at": "zone-boundary point k = (1, 0, 0)", "distance_to_the_next_valence_band_eV": 0.31}, "structure": {"cell": {"a": 12.443, "b": 4.195, "c": 7.249, "beta": 108.97}, "sites": [["Ca", "4i", 0.212, 0, 0.2911], ["O", "4i", 0.3323, 0, 0.6119], ["H", "4i", 0.4127, 0, 0.629], ["At", "4i", 0.0976, 0, 0.8067]], "relaxed_in": "r²SCAN", "starting_structure": "a guess, made by putting other elements into another crystal's structure, with its cell estimated from like compounds, by learned potentials and a fit to DFT's volumes"}, "ground_state": {"method": "r²SCAN", "program": "dft", "energy_above_hull_meV_per_atom": 0, "magnetic_order": "none"}, "run_times": {"this_property": ["r²SCAN single point with band energies (8 atoms, 72 k-points, bands at 86 k-points): 32 s on 4 vCPUs (Intel Xeon).", "r²SCAN single point with band energies, 4 runs (8 atoms, 72 k-points): from 9 s (bands at 227 k-points) to 15 s (bands at 259 k-points) on 16 vCPUs (Intel Xeon), summing to 49 s.", "BoltzTraP2, band interpolation and Boltzmann transport (8 atoms, 3 bands, 532 irreducible k-points): 5 s on 4 vCPUs (Intel Xeon).", "Together these used 16 vCPU-minutes."]}}